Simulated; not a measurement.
{"material": "amorphous SiO₂/largely crystalline HfO₂ with an oxide layer of 50% Ge and 50% Rb, at 3.6×10¹⁴ cations/cm²", "family": "thinner and thicker dipole layers between amorphous silica and largely crystalline hafnia", "design": {"dopant": "Rb", "codopant": "Ge", "share": 50, "cations": 4}, "added_cations_1e14_per_cm2": {"Ge": 1.81, "Rb": 1.81}, "method": "Learned potentials made this structure. NEP89 quenched the two films, and PET-MAD relaxed them, and then, with every mass set to 25 u, melted the middle of the stack at 5000 K, held it at 3200 K for 4.5 ps, cooled it to 1400 K in 9 ps and then to 100 K, and relaxed it. r²SCAN at 500 eV (PAW, Γ point, dipole correction) then relaxed it for up to 12 steps, towards 0.12 eV/Å. Atoms tagged 0 stayed where the potentials put them, and those tagged 2 moved as one body. The undoped stacks' and crystalline oxides' values were calculated beforehand in the DFT code, with the same PAW files. A threshold shift is the vacuum step of a blank, which is the same stack with a layer of HfO₂, less this stack's. The blank's layer has as many cations as this one. What HSE06 adds to the blank is taken from a blank with eight. No cell was tested for whether bonds still join the silica to the hafnia.", "check_against_measurements": "At this dose the method failed its check. With La, Al and Y, mean shifts from the blank were 0.165 V off, where predicting no shift gives 0.166, though the three came out in the measured order. From the stack with no layer, which wasn't the check's zero, they were 0.05 V off. The measured values were interpolated or scaled from other doses, and the other elements and quantities are unchecked at this one. No measured shift was compared for Ge. No measured shift was compared for Rb.", "limits": "There is no silicon channel, gate metal or fixed charge, and the layer was put at the interface by hand. The potentials have no explicit long-range electrostatics. PET-MAD's energies favour large dipoles more than r²SCAN's do, so it probably exaggerates differences between layers. The slab's free faces can set its gap. The melt's height is fixed by an assumed volume for each oxide, which the added thickness mostly repeats.", "note": "This is one small glass. Its step scatters from glass to glass by 0.6 to 1.2 V, depending on the layer, so only the mean of many is a prediction. A state's shares are as the DFT code divides it among the atoms, and another division would give other shares.", "zero_of_the_shifts": "The blank only adds HfO₂ to HfO₂, which should shift nothing, yet its vacuum step lies 0.21 ± 0.05 V from that of the stack with no layer, for an unknown cause. So the zero of these shifts is unsure by about that much, and those from the blank were mostly more negative than the measured ones.", "threshold_shift_of_all_cells_V": {"mean": -0.811, "standard_error": 0.086, "cells": 125, "mean_from_the_stack_with_no_layer": -0.596}, "r2SCAN": {"vacuum_step_hafnia_less_silica_eV": -0.436, "slab_gap_eV": 3.554, "highest_filled_state_shares": {"O": 0.94, "Si": 0.0, "Hf": 0.05, "Ge": 0.0, "Rb": 0.0}, "lowest_empty_state_shares": {"O": 0.61, "Si": 0.17, "Hf": 0.02, "Ge": 0.19, "Rb": 0.01}, "threshold_shift_V": -1.45, "largest_force_left_eV_per_angstrom": 0.099, "dopants": {"Ge": {"effective_coordination_number": 3.95, "oxygen_bond_angstrom": 1.757, "share_of_its_oxygens_on_Si": 0.62, "share_of_its_oxygens_on_Hf": 0.38}, "Rb": {"effective_coordination_number": 6.99, "oxygen_bond_angstrom": 2.936, "share_of_its_oxygens_on_Si": 0.88, "share_of_its_oxygens_on_Hf": 0.35}}, "Si_O_Si_bridges": 40, "oxygens_on_one_Si": 16, "O_O_bonds": 0}, "structure_from_the_learned_potentials": {"cell_angstrom": [10.5, 10.5, 29.0], "elements": "O O Si O Si Si Si O O O O Si O O O O O O O Si O Si O Si O Si Si O O Si O Si O O O O O Si O O Si O Si Si O O Si O O O O Si Si O O O Si O Si O O O O O O O O Si O Si Si O Hf O O Hf O Hf O O Hf O Hf O O O O O Hf Hf O O Hf O O O O Hf O O Hf O O O O O O O Hf Hf O O O O Hf O Hf O Hf Hf O O Hf Hf Hf O O Hf O O Hf O Hf O O O O Hf O Hf O O O O O Ge O O O O Rb Ge Rb", "tags": "011100011011011010010101011011011011110001000101111110110001100010011101221111111222212112211211212112111122122121222221122211212222211122112121111111111", "positions_angstrom": [[1.367, 3.552, 9.406], [9.361, 6.926, 18.083], [6.937, 4.815, 9.878], [5.651, 2.758, 11.778], [2.68, 0.043, 7.611], [1.785, 3.06, 7.91], [7.221, 2.867, 6.295], [9.178, 1.499, 16.646], [9.291, 9.98, 11.361], [1.906, 1.447, 7.843], [6.975, 9.248, 12.15], [7.103, 8.358, 13.54], [5.672, 4.278, 8.998], [2.376, 9.555, 14.494], [6.147, 7.091, 13.227], [3.459, 10.0, 8.957], [3.31, 2.244, 12.492], [0.466, 3.497, 6.985], [2.461, 7.602, 8.937], [1.693, 1.929, 12.445], [6.526, 1.433, 5.894], [5.898, 7.942, 16.13], [8.234, 2.994, 7.647], [7.74, 10.048, 10.93], [9.153, 5.465, 6.917], [6.089, 5.608, 12.662], [7.656, 3.485, 14.152], [6.089, 9.77, 7.128], [7.269, 1.056, 10.95], [9.574, 8.843, 15.183], [8.081, 5.749, 9.236], [0.383, 9.782, 11.213], [1.109, 3.382, 11.933], [5.876, 3.805, 6.508], [1.341, 1.535, 13.94], [0.918, 8.508, 12.075], [6.266, 5.693, 11.059], [1.834, 4.304, 10.764], [10.291, 7.312, 8.23], [7.688, 7.738, 7.706], [4.943, 3.433, 7.819], [10.241, 10.15, 14.457], [8.811, 6.591, 8.038], [9.366, 3.856, 6.765], [3.839, 0.305, 6.464], [3.611, 8.168, 11.093], [5.399, 0.698, 6.86], [1.495, 5.885, 11.031], [3.231, 3.809, 17.569], [3.449, 4.148, 10.829], [6.363, 8.944, 14.866], [2.406, 4.237, 16.171], [7.235, 2.494, 11.57], [5.242, 8.067, 8.918], [7.784, 3.607, 10.555], [1.022, 3.401, 15.944], [3.756, 8.474, 9.489], [8.5, 3.417, 5.376], [6.584, 8.789, 8.295], [0.342, 7.874, 15.495], [2.108, 5.798, 16.066], [1.533, 9.385, 7.315], [3.312, 3.668, 7.608], [7.314, 9.8, 9.344], [8.914, 3.848, 15.098], [0.505, 9.265, 9.708], [5.182, 1.82, 8.05], [1.243, 0.16, 14.829], [8.065, 2.453, 12.959], [4.265, 3.505, 12.076], [1.046, 8.33, 8.494], [1.216, 0.672, 11.492], [8.32, 9.629, 22.09], [4.822, 0.565, 23.617], [3.575, 3.718, 15.167], [1.569, 0.208, 18.272], [1.449, 9.515, 20.029], [6.771, 2.828, 19.452], [6.555, 3.792, 17.663], [3.391, 1.185, 18.965], [10.052, 3.201, 19.522], [10.067, 5.497, 21.809], [1.316, 4.378, 22.094], [3.07, 0.241, 21.806], [3.068, 5.488, 21.799], [9.551, 4.114, 17.714], [10.07, 0.246, 21.798], [4.867, 3.604, 19.905], [2.41, 7.622, 15.262], [6.57, 6.964, 23.191], [1.318, 0.563, 23.618], [6.478, 0.981, 18.527], [4.746, 0.002, 18.065], [1.315, 3.005, 23.568], [10.26, 9.8, 18.267], [1.329, 7.006, 19.316], [4.815, 3.007, 23.572], [7.963, 5.621, 17.683], [3.068, 2.963, 21.612], [7.105, 6.28, 19.223], [2.944, 3.09, 19.452], [8.317, 5.817, 23.624], [4.342, 7.662, 15.85], [1.328, 4.209, 20.033], [3.044, 9.238, 17.856], [8.704, 1.7, 19.338], [10.068, 8.22, 21.611], [6.569, 8.218, 21.607], [6.283, 7.98, 19.533], [10.07, 6.967, 23.196], [4.819, 5.815, 23.613], [8.167, 9.184, 19.708], [10.07, 2.97, 21.61], [8.262, 4.157, 19.996], [3.07, 6.962, 23.187], [3.069, 8.214, 21.603], [10.07, 1.713, 23.192], [6.571, 0.246, 21.8], [6.57, 1.711, 23.196], [2.982, 7.993, 19.519], [4.688, 1.191, 16.454], [8.32, 0.564, 23.618], [1.319, 9.628, 22.089], [3.069, 1.712, 23.196], [10.178, 8.113, 19.393], [4.59, 6.916, 19.436], [8.318, 8.259, 23.564], [5.048, 3.085, 16.366], [4.818, 8.256, 23.561], [8.321, 3.005, 23.566], [4.818, 4.374, 22.093], [6.57, 5.493, 21.802], [8.319, 4.38, 22.096], [1.043, 2.047, 18.826], [8.581, 9.325, 16.359], [6.848, 6.635, 16.314], [1.321, 8.257, 23.562], [4.82, 9.628, 22.09], [4.825, 9.5, 19.955], [8.417, 0.106, 17.956], [1.321, 5.816, 23.62], [6.358, 2.95, 14.893], [6.564, 2.966, 21.615], [1.431, 0.581, 16.36], [7.361, 4.872, 13.345], [2.22, 7.339, 11.848], [6.028, 8.843, 17.548], [2.552, 6.819, 13.442], [4.715, 4.795, 12.972], [8.645, 8.101, 13.968], [10.261, 5.714, 13.558], [9.876, 3.032, 16.351], [4.776, 0.334, 13.756]]}, "structure_after_r2SCAN": {"cell_angstrom": [10.5, 10.5, 29.0], "elements": "O O Si O Si Si Si O O O O Si O O O O O O O Si O Si O Si O Si Si O O Si O Si O O O O O Si O O Si O Si Si O O Si O O O O Si Si O O O Si O Si O O O O O O O O Si O Si Si O Hf O O Hf O Hf O O Hf O Hf O O O O O Hf Hf O O Hf O O O O Hf O O Hf O O O O O O O Hf Hf O O O O Hf O Hf O Hf Hf O O Hf Hf Hf O O Hf O O Hf O Hf O O O O Hf O Hf O O O O O Ge O O O O Rb Ge Rb", "tags": "011100011011011010010101011011011011110001000101111110110001100010011101221111111222212112211211212112111122122121222221122211212222211122112121111111111", "positions_angstrom": [[1.367, 3.552, 9.406], [8.982, 7.028, 18.189], [6.913, 4.839, 9.902], [5.512, 2.76, 11.73], [2.68, 0.043, 7.611], [1.785, 3.06, 7.91], [7.221, 2.867, 6.295], [8.826, 1.606, 16.745], [9.234, 9.976, 11.334], [1.906, 1.447, 7.843], [6.886, 9.287, 12.163], [6.928, 8.402, 13.57], [5.672, 4.278, 8.998], [2.129, 9.682, 14.568], [5.993, 7.138, 13.206], [3.459, 10.0, 8.957], [3.173, 2.298, 12.538], [0.466, 3.497, 6.985], [2.461, 7.602, 8.937], [1.557, 1.982, 12.457], [6.526, 1.433, 5.894], [5.658, 8.06, 16.194], [8.234, 2.994, 7.647], [7.677, 10.066, 10.946], [9.153, 5.465, 6.917], [5.968, 5.655, 12.646], [7.403, 3.524, 14.209], [6.089, 9.77, 7.128], [7.221, 1.08, 10.95], [9.328, 8.953, 15.248], [8.081, 5.749, 9.236], [0.329, 9.809, 11.203], [0.997, 3.432, 11.913], [5.876, 3.805, 6.508], [1.118, 1.619, 13.935], [0.866, 8.555, 12.082], [6.207, 5.742, 11.044], [1.764, 4.342, 10.77], [10.291, 7.312, 8.23], [7.688, 7.738, 7.706], [4.943, 3.433, 7.819], [9.976, 10.246, 14.466], [8.811, 6.591, 8.038], [9.366, 3.856, 6.765], [3.839, 0.305, 6.464], [3.567, 8.183, 11.096], [5.399, 0.698, 6.86], [1.447, 5.928, 11.047], [2.892, 3.906, 17.627], [3.374, 4.168, 10.82], [6.143, 8.983, 14.874], [2.098, 4.356, 16.229], [7.104, 2.501, 11.603], [5.242, 8.067, 8.918], [7.71, 3.626, 10.623], [0.704, 3.534, 15.99], [3.756, 8.474, 9.489], [8.5, 3.417, 5.376], [6.584, 8.789, 8.295], [0.113, 8.022, 15.592], [1.829, 5.926, 16.122], [1.533, 9.385, 7.315], [3.312, 3.668, 7.608], [7.314, 9.8, 9.344], [8.65, 3.884, 15.153], [0.505, 9.265, 9.708], [5.182, 1.82, 8.05], [0.967, 0.27, 14.865], [7.809, 2.439, 13.057], [4.151, 3.527, 12.083], [1.046, 8.33, 8.494], [1.132, 0.715, 11.488], [7.904, 9.714, 22.172], [4.406, 0.649, 23.699], [3.268, 3.852, 15.215], [1.167, 0.312, 18.318], [1.057, 9.64, 20.096], [6.366, 2.914, 19.543], [6.178, 3.883, 17.749], [2.997, 1.293, 18.997], [9.653, 3.274, 19.606], [9.651, 5.582, 21.89], [0.899, 4.462, 22.176], [2.654, 0.326, 21.887], [2.652, 5.573, 21.881], [9.198, 4.204, 17.792], [9.654, 0.331, 21.879], [4.46, 3.705, 19.983], [2.178, 7.752, 15.339], [6.153, 7.049, 23.272], [0.901, 0.648, 23.7], [6.067, 1.086, 18.627], [4.352, 0.104, 18.125], [0.899, 3.09, 23.65], [9.855, 9.923, 18.36], [0.933, 7.128, 19.417], [4.398, 3.091, 23.654], [7.601, 5.704, 17.838], [2.651, 3.047, 21.694], [6.703, 6.396, 19.336], [2.549, 3.194, 19.517], [7.9, 5.901, 23.706], [4.096, 7.813, 15.909], [0.925, 4.283, 20.112], [2.654, 9.341, 17.892], [8.308, 1.778, 19.413], [9.652, 8.304, 21.693], [6.152, 8.303, 21.689], [5.897, 8.102, 19.614], [9.653, 7.052, 23.278], [4.402, 5.9, 23.695], [7.773, 9.29, 19.8], [9.654, 3.055, 21.692], [7.862, 4.249, 20.048], [2.653, 7.046, 23.269], [2.652, 8.299, 21.685], [9.654, 1.798, 23.274], [6.154, 0.33, 21.882], [6.153, 1.796, 23.277], [2.584, 8.116, 19.594], [4.369, 1.305, 16.508], [7.904, 0.648, 23.7], [0.902, 9.713, 22.171], [2.653, 1.796, 23.278], [9.785, 8.232, 19.49], [4.196, 7.06, 19.466], [7.902, 8.343, 23.645], [4.73, 3.193, 16.414], [4.402, 8.341, 23.643], [7.904, 3.09, 23.648], [4.402, 4.458, 22.175], [6.153, 5.578, 21.884], [7.903, 4.465, 22.177], [0.642, 2.159, 18.838], [8.299, 9.44, 16.387], [6.555, 6.728, 16.414], [0.905, 8.342, 23.644], [4.404, 9.712, 22.171], [4.418, 9.615, 20.015], [8.02, 0.2, 18.021], [0.905, 5.9, 23.701], [6.061, 3.074, 14.937], [6.148, 3.051, 21.696], [1.066, 0.708, 16.399], [7.214, 4.899, 13.344], [2.162, 7.381, 11.884], [5.751, 8.998, 17.594], [2.432, 6.935, 13.515], [4.6, 4.83, 12.952], [8.452, 8.138, 14.041], [10.146, 5.74, 13.729], [9.578, 3.117, 16.453], [4.568, 0.396, 13.867]]}, "run_times": ["melt and quench of 2 cells with the learned potential PET-MAD, 64 runs (153 atoms): 1,929 to 5,661 s each on 4 vCPUs (AMD EPYC, Intel Xeon).", "r²SCAN relaxation, 128 runs (153 atoms): 96 to 841 s each on 16 vCPUs (AMD EPYC, Intel Xeon).", "HSE06 single point, 4 runs (153 atoms): 446 to 728 s each on 16 vCPUs (AMD EPYC, Intel Xeon)."]}